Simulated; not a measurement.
{"formula": "Rb2NaAgSe2", "space_group": "Ibam", "property": "relaxed structure and formation energy", "method": {"name": "r²SCAN+rVV10", "program": "dft"}, "notes": ["A learned potential took the relaxation's first steps, and DFT finished it. No distortion of lower symmetry was looked for, except any that an order of spins or orbitals brings, so the crystal may be unstable against one.", "The hull is built from a list of measured and predicted phases of these elements, in the same method. Most of those were relaxed by a learned potential and then loosely by DFT, which in a few left the potential's cell as it was.", "In our tests the cohesive energies of 22 transition metals missed by 0.4 eV per atom on average, and a compound carries its elements' errors in proportion.", "The formation energy is relative to bcc Rb, bcc Na, fcc Ag and trigonal Se.", "Our list of phases has no other structure of this formula, so none was compared.", "r²SCAN+rVV10 puts Cu's and Ag's filled d levels too high, so such a compound's gap is typically 0.6 to 1.1 eV too narrow, and can close."], "values": {"formation_energy_eV_per_atom": -1.041, "energy_above_hull_meV_per_atom": 13, "cohesive_energy_eV_per_atom": 2.94, "band_gap_eV": 1.64, "gap_is_direct": false, "least_direct_gap_eV": 1.68, "density_g_per_cm3": 4.43, "volume_Å3_per_atom": 28.73, "magnetic_order": "none", "dimensions_of_bonding": 3, "is_polar": false, "nearest_neighbours_Å": {"Ag–Se": 2.81, "Na–Se": 2.88, "Rb–Se": 3.41}, "neighbours": {"Rb": "5 Se at 3.41 to 3.60 Å, 2 Ag at 3.54 Å and 2 Na at 3.58 Å [1 more Se at 4.25 Å]", "Na": "4 Se at 2.88 Å, 2 Na at 3.33 Å and 2 Ag at 3.34 Å [NaSe₄ tetrahedron, angles 106 to 113°]", "Ag": "4 Se at 2.81 Å, 2 Ag at 3.33 Å, 2 Na at 3.34 Å and 4 Rb at 3.54 Å [AgSe₄ tetrahedron]", "Se": "2 Ag at 2.81 Å, 2 Na at 2.88 Å and 5 Rb at 3.41 to 3.60 Å"}, "lowest_mixture_of_other_formulas": [{"formula": "RbAgSe", "space_group": "P6_3/mmc", "share_of_atoms": 0.5, "formation_energy_eV_per_atom": -0.8, "structure_is_from": "our own calculations"}, {"formula": "RbNaSe", "space_group": "P4/nmm", "share_of_atoms": 0.5, "formation_energy_eV_per_atom": -1.309, "structure_is_by_analogy": true}], "energy_above_that_mixture_meV_per_atom": 13}, "structure": {"cell": {"a": 6.673, "b": 15.523, "c": 6.655}, "sites": [["Rb", "8j", 0.2441, 0.3284, 0], ["Na", "4a", 0, 0, 0.25], ["Ag", "4b", 0.5, 0, 0.25], ["Se", "8j", 0.2412, 0.6025, 0]], "relaxed_in": "r²SCAN+rVV10", "before_relaxation": {"source": "a calculated one from the Alexandria database", "space_group": "Ibam", "cell": {"a": 6.768, "b": 15.906, "c": 6.764}, "sites": [["Rb", "8j", 0.2429, 0.3289, 0], ["Na", "4a", 0, 0, 0.25], ["Ag", "4b", 0.5, 0, 0.25], ["Se", "8j", 0.2401, 0.6022, 0]]}}, "notes_on_the_results": {"notes": ["Through its 4 Se, Na shares edges with 2 Na and 2 Ag, and corners with 4 Ag. Through its 4 Se, Ag shares edges with 2 Na and 2 Ag, and corners with 4 Na. That count leaves out Rb.", "No moments survive from a start with parallel spins.", "The band gap is indirect, from the zone-boundary point k = (0, 1, 0) to Γ. The least direct gap lies at Γ. Here k is in the reciprocal axes of the conventional cell."], "on_the_method": {"known_error": "On compounds with a large volume per atom in our tests, it missed measured formation enthalpies by 0.06 eV per atom and volumes by 1.7% on average. Its competing phases and elements may have used any of our builds. Put on one zero, their energies agreed within 0.13 meV per atom in nine of ten, but about one magnetic run in fifty ended in another state."}}, "run_times": {"relaxation_and_ground_state": ["The learned potential PET-MAD, first guess at the structure, which DFT may not use (12 atoms): 10 s on 4 vCPUs (AMD EPYC).", "r²SCAN+rVV10 single point, 2 runs (12 atoms): 21 s (32 k-points, spin-polarised) and 30 s (120 k-points) on 4 vCPUs (Intel Xeon).", "r²SCAN+rVV10 relaxation (12 atoms, 32 k-points, 5 steps): 9 s on 16 vCPUs (Intel Xeon).", "r²SCAN+rVV10 single point with band energies (12 atoms, 32 k-points, bands at 60 k-points): 24 s on 16 vCPUs (Intel Xeon).", "r²SCAN+rVV10 single point with band energies (12 atoms, 32 k-points, bands at 15 k-points): 17 s on 4 vCPUs (Intel Xeon).", "Together these used 14 vCPU-minutes."]}}